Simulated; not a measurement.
{"formula": "Na2TlPuF6", "space_group": "R3", "property": "band gap", "method": {"name": "HSE06, without phonons or spin–orbit coupling", "program": "our DFT code", "known_error": "We have no test on such magnets, and in our tests on four magnetic dioxides of actinides HSE06 missed the measured gap by 0.3 eV on average."}, "notes": ["Spin–orbit coupling, which is left out, splits a partly filled f shell, and may change this gap markedly.", "Coordinates of k are in the reciprocal axes of the conventional cell.", "The remaining notes are on the crystal's structure and ground state.", "A partly filled 5f shell has several states in r²SCAN, and a calculation can end in one that is up to 0.1 eV per atom above the lowest, with another gap and another ranking of the magnetic orders.", "r²SCAN puts the filled 5f levels of plutonium too high and the empty ones too low, so the real gap may be much wider than r²SCAN's, as it was by 1.5 to 2 eV in our tests of three dioxides.", "r²SCAN can choose the wrong magnetic order, or give one to a crystal that really has none."], "caution": "The crystal's structure or ground state is in some doubt; see the notes after the results.", "structure": {"cell": {"a": 6.075, "c": 15.504}, "sites": [["Na", "3a", 0, 0, 0], ["Na", "3a", 0, 0, 0.4893], ["Tl", "3a", 0, 0, 0.2261], ["Pu", "3a", 0, 0, 0.7034], ["F", "9b", 0.0159, 0.3222, 0.0889], ["F", "9b", 0.0336, 0.5835, 0.2655]], "relaxed_in": "r²SCAN", "starting_structure": "a calculated one from the Alexandria database"}, "values": {"band_gap_eV": 3.79, "gap_type": "direct", "valence_top_at": "zone-boundary point k = (0.5, 0, 0.5)", "conduction_bottom_at": "zone-boundary point k = (0.5, 0, 0.5)", "least_direct_gap_eV": 3.79, "band_gap_with_spin_orbit_eV": null}, "ground_state": {"method": "r²SCAN", "program": "our DFT code", "energy_above_hull_meV_per_atom": 77, "band_gap_eV": 1.24, "band_gap_with_spin_orbit_eV": 1.06, "magnetic_order": "ferromagnetic", "kind_of_order_is_decided_in_this_method": false}, "repeats": [{"of": "relaxation and ground state", "report": ["Where the record gives no value, any figure that this repeat has for it isn't a value either.", "VASP relaxed Na₂TlPuF₆ again in r²SCAN, from our DFT code's structure but with its own starting spins, with VASP's own PAW files and energies of the elements. Our DFT code's values are in brackets.", "It has space group R3, with a = 6.066 Å (6.075 Å), c = 15.462 Å (15.504 Å), and no atom shifted by more than 0.010 Å within the cell.", "Formation energy: −3.168 eV per atom (−3.158).", "Volume: 16.42 Å³ per atom (16.52).", "Gap in HSE06: 3.72 eV (3.79).", "Gap in r²SCAN: 1.22 eV (1.24).", "Net moment: 5.00 μB per formula unit (5.00).", "Largest site moment: 4.34 μB (4.37).", "Magnetism: undecided, since the lowest states are too close to rank with confidence. One has opposed spins and no net moment, and the results here are for another, which is ferromagnetic, with a net moment of 5.00 μB per formula unit (μ₀M = 0.355 T). The moments within atomic spheres, whose radii are about 0.4 of each atom's shortest bond and so grow with it, are Pu 4.34 μB.", "This is the lowest state found from 11 collinear starts. On one structure close to the final one, rougher runs with fewer k-points give the states these energies in meV per Pu, by the share of Pu–Pu pairs that are opposed: parallel, 0; none at 6.07 Å and all at 6.21 Å, +2.2; 2/3 at 6.07 Å and half at 6.21 Å, +7.6; 2/3 at 6.07 Å and all at 6.21 Å, +9.5. With each relaxed and with the full k-points, the best other state lies within 0.1 meV per Pu of it.", "The written symmetry leaves electrons in a partly filled degenerate level, so strains that split it were tried too, and led to this state.", "Parallel spins gain 326 meV per Pu on leaving the crystal's symmetry, under which the electrons share a degenerate level's orbitals equally. That comes from filling some of those orbitals rather than others, together with the distortion, and mostly from the filling if the atoms hardly move.", "Spin–orbit coupling, which is left out here, splits an f shell's levels by itself, so the real crystal may have no such gain and no such distortion.", "That distortion strains the crystal by up to 0.8% and shifts atoms by up to 0.06 Å, which is averaged out in the structure above. Before that averaging, Pu has 6 F at 2.28 to 2.32 Å."], "run_times": {"this_calculation": ["The learned potential PET-OMat, finite-difference Hessian to precondition DFT's relaxation, 3 runs: from 11 s to 18 s (both of those: 10 atoms) on 4 vCPUs (Intel Xeon), summing to 42 s."]}}], "notes_on_the_results": {"notes": ["Both edges belong to the majority spin.", "The valence bands are as high at the zone-boundary point k = (0, 0.5, 1), to within 0.01 eV.", "HSE06 with spin–orbit coupling isn't set up here for magnets. The change that the coupling makes in r²SCAN would leave a gap of 3.61 eV, but what it does to this partly filled shell there needn't hold in HSE06.", "The remaining notes are on the crystal's structure and ground state.", "The ground state's moments on plutonium are the spins alone, without the orbital moments that spin–orbit coupling brings. The real moments on plutonium, and their order, may be quite different, or they may vanish.", "The magnetic order is undecided, since the lowest states are too close to rank with confidence.", "A distortion to a lower symmetry strains the crystal by up to 0.8% and shifts atoms by up to 0.06 Å, which is averaged out in the structure that is given."]}, "run_times": {"this_property": ["Our DFT code, HSE06 single point with band energies, 2 runs (10 atoms, 60 k-points, bands at 9 k-points, spin-polarised): 5.6 to 7.9 min each on 16 vCPUs (Intel Xeon).", "Our DFT code, PBEsol+U single point, 2 runs (10 atoms, 3×3×3 k-mesh, spin-polarised): 27 to 49 s each on 4 vCPUs (Intel Xeon).", "Our DFT code, PBEsol+U search for the lowest filling of the orbitals (10 atoms, 3×3×3 k-mesh, spin-polarised, light settings): 82 s on 4 vCPUs (Intel Xeon).", "Together these used 3.8 vCPU-hours."]}}